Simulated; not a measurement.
{"formula": "PdPt15Cu4", "space_group": "P4/mmm", "property": "optical response and colour of a metal", "method": {"name": "r²SCAN", "program": "dft", "known_error": "In our tests on 21 metals, its reflectance near 633 nm missed the measured one by 4 percentage points in the median, but by 19 to 28 in copper, TiN and AuAl₂, and in an earlier test by 38 in VN."}, "notes": ["The spectrum is that of independent particles, without local fields or spin–orbit coupling. The free electrons' damping isn't calculated, but taken as 0.1 eV. The transitions between bands are smeared by 0.1 eV, and their lifetimes, which would smooth peaks and dips, are left out.", "A reflectance is a flat surface's at normal incidence, and the colour is that of its mirror reflection in daylight. They and ε are means over polarisations. The film is free-standing and has that mean ε, and the sunlight is AM1.5G. The sphere is far smaller than the wavelength, and a value for a range is a mean over photon energy.", "r²SCAN puts the filled d bands of Cu too high, so any transitions from them begin too low, in a true metal by some tenths of an eV.", "The lowest plasmon is taken as the first energy at which ε₁ rises through zero with an ε₂ under 2, or under 5 if that zero is sharp."], "structure": {"cell": {"a": 3.875, "c": 19.401}, "sites": [["Pd", "1a", 0, 0, 0], ["Pt", "1c", 0.5, 0.5, 0], ["Pt", "2e", 0, 0.5, 0.5], ["Pt", "2h", 0.5, 0.5, 0.2027], ["Pt", "2h", 0.5, 0.5, 0.4006], ["Pt", "4i", 0, 0.5, 0.1041], ["Pt", "4i", 0, 0.5, 0.3015], ["Cu", "2g", 0, 0, 0.2026], ["Cu", "2g", 0, 0, 0.401]], "relaxed_in": "r²SCAN", "starting_structure": "a calculated one from the Alexandria database"}, "values": {"unscreened_plasma_energy_of_free_electrons_eV": 5.3, "least_unscreened_plasma_energy_over_polarisations_eV": 4.84, "polarisation_of_plasmon_and_onset": "across c", "lowest_plasmon_eV": null, "interband_onset_eV": null, "reflectance_percent": {"450 nm": 68, "550 nm": 74, "633 nm": 75, "650 nm": 75}, "permittivity_at_633_nm": {"ε1": -20, "ε2": 22}, "interband_ε2": {"0.5 eV": 152, "0.75 eV": 100, "1 eV": 57, "1.25 eV": 36, "1.5 eV": 29, "2 eV": 21, "3 eV": 10, "5 eV": 4.4}, "plasmonic_quality_−ε1/ε2_at_633_nm": 0.92, "colour_CIELAB": {"L*": 89, "a*": 0, "b*": 4, "C*": 4}, "sunlight_absorbed_by_an_opaque_piece_percent": 22, "daylight_through_a_10_nm_film_percent": 19, "width_of_hyperbolic_range_eV": 0.0, "absorption_of_a_small_sphere_in_water_um2_per_um3": {"400 to 700 nm": 13, "700 to 1350 nm": 2.2}, "mean_interband_ε2_from_800_to_2500_nm": 67}, "ground_state": {"method": "r²SCAN", "program": "dft", "energy_above_hull_meV_per_atom": 0, "magnetic_order": "none"}, "notes_on_the_results": {"notes": ["The free electrons' plasma energy is 5.30 eV (5.5 across c and 4.8 along c). The plasmon is given for light polarised across c, where the crystal conducts best. That polarisation's ε₁ first rises through zero at 6.03 eV, but with an ε₂ of 3.5 that is too damped to count as a plasmon. With such a loss a zero counts only if its width is under a fifth of its energy, and this one's width is 2.69 eV. That polarisation has no plasmon up to 24 eV.", "Up to 8 eV, the mean ε₂ of the transitions between bands has a local peak of 4.4 at 6.8 eV. For light polarised across c, the ε₂ of the transitions between bands is already over 1 at 0.3 eV, the lowest energy that is looked at, so no onset is given.", "The absorption of a small sphere of it in water has no strong, clear peak between 0.5 and 5 eV, but rises to 119 μm² per μm³ by 5 eV. The sphere's plasmon needs ε₁ near −3.5 and a small ε₂."]}, "run_times": {"this_property": ["r²SCAN single point with independent-particle optics (20 atoms, 256 k-points, 128-point k-mesh for the optics, 355 bands, k·p interpolation between the k-points): 9.2 min on 4 vCPUs (Intel Xeon)."]}}